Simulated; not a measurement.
{"formula": "BSeF", "space_group": "R3m", "property": "Bader charges", "method": {"name": "r²SCAN+rVV10, with Bader's analysis of the density", "program": "our DFT code", "known_error": "In our tests on over 100 crystals, our DFT code's and VASP's mean charges of an element differed by 0.01 e in the median, and by about 0.3 e at most, in perchlorates, where our DFT code's match a calculation with all the electrons."}, "notes": ["A Bader charge is not an oxidation state: in a salt it's usually smaller, and in an alloy it also counts how the atoms share the space.", "Our own script averages the atoms' charges, and gives any maximum of the density on a bond between two like atoms of a non-metal or metalloid to those atoms.", "The remaining notes are on the crystal's structure and ground state.", "The gap in r²SCAN+rVV10 is typically 20 to 30% too narrow, by our tests."], "values": {"mean_charges_e": {"B": 1.42, "Se": -0.55, "F": -0.87}, "mean_basin_volumes_Å3": {"B": 4.7, "Se": 26.1, "F": 16.7}}, "structure": {"cell": {"a": 3.276, "c": 15.352}, "sites": [["B", "3a", 0, 0, 0], ["Se", "3a", 0, 0, 0.3932], ["F", "3a", 0, 0, 0.9127]], "relaxed_in": "r²SCAN+rVV10", "starting_structure": "a calculated one from the Alexandria database"}, "ground_state": {"method": "r²SCAN+rVV10", "program": "our DFT code", "energy_above_hull_meV_per_atom": 30, "magnetic_order": "none"}, "run_times": {"this_property": ["Our DFT code, r²SCAN+rVV10 single point with Bader charges (3 atoms, 864 k-points): 8 s on 4 vCPUs (AMD EPYC)."]}}